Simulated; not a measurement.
{"formula": "Mo2O3F", "space_group": "Cmcm", "property": "magnetic ordering temperature, exchange couplings and magnons", "method": {"name": "r²SCAN linear response, with a classical Monte Carlo", "program": "Our DFT code and UppASD 6.0.2"}, "notes": ["These values belong to the calculated collinear order, which may well not be the real one, and another order would have others.", "The spins are turned slightly, with all the electrons free to relax, and the energy is mapped on E = −Σ J e·e over pairs of unit vectors, so a positive J favours parallel spins.", "The response leaves out the U with which the crystal was relaxed.", "The model leaves out anisotropy, which can hold a collinear order against a small gain.", "The Curie–Weiss temperature is much rougher than an ordering temperature, and can have the wrong sign where couplings compete.", "A coupling's neighbours are the number of such pairs that an atom of its first site has, on average.", "An element's sites are numbered as they come in the structure.", "The remaining notes are on the crystal's structure and ground state.", "In r²SCAN+U, our DFT code puts Mo₂O₃, of which our lists have no measured sample, 0.2 eV per Mo below a mixture of Mo and MoO₂, with the metal at its fitted energy. VASP, whose U acts on other orbitals, puts it 0.1 eV above. So the energy of a reaction in which trivalent Mo changes its valence is unsure by a few tenths of an eV per Mo, which can bear on the energy above the hull.", "r²SCAN+U can choose the wrong magnetic order, or give one to a crystal that really has none."], "caution": "Some of these results are doubtful; see the notes after them.", "structure": {"cell": {"a": 6.575, "b": 6.873, "c": 6.508}, "sites": [["Mo", "4a", 0, 0, 0], ["Mo", "4c", 0, 0.4738, 0.25], ["O", "4c", 0, 0.1799, 0.25], ["O", "8e", 0.3042, 0, 0], ["F", "4c", 0, 0.7988, 0.25]], "relaxed_in": "r²SCAN+U (U = 2.7 eV on Mo)", "starting_structure": "a calculated one from the Alexandria database"}, "values": {"curie_temperature_K": null, "mean_field_temperature_K": null, "curie_weiss_temperature_K": 396, "model_keeps_the_order": false, "magnon_bandwidth_meV": null, "mean_spins_with_what_they_induce_μB": {"Mo1": 2.45, "Mo2": 2.55}, "chief_couplings": [{"pair": "Mo1–Mo1", "distance_Å": 3.25, "neighbours": 2, "J_meV": 5.5}, {"pair": "Mo2–Mo2", "distance_Å": 3.27, "neighbours": 2, "J_meV": 16.9}, {"pair": "Mo2–Mo2", "distance_Å": 5.56, "neighbours": 4, "J_meV": -7.5}, {"pair": "Mo2–Mo2", "distance_Å": 6.58, "neighbours": 2, "J_meV": -10.4}, {"pair": "Mo1–Mo2", "distance_Å": 3.64, "neighbours": 2, "J_meV": 18.0}, {"pair": "Mo1–Mo2", "distance_Å": 3.67, "neighbours": 4, "J_meV": 28.1}, {"pair": "Mo1–Mo2", "distance_Å": 3.97, "neighbours": 2, "J_meV": -3.2}]}, "ground_state": {"method": "r²SCAN+U", "program": "our DFT code", "energy_above_hull_meV_per_atom": 42, "magnetic_order": "ferromagnetic"}, "notes_on_the_results": {"notes": ["An oxide or a halide without a gap is often a false metal, whose couplings can be far from the real crystal's.", "In this calculation it is a metal. The moments on O1 (0.15 μB), O2 (0.15 μB) and F (0.12 μB) count as induced, and not as spins. Induced moments are by Hirshfeld's partitioning.", "All of one atom's couplings add up to: Mo1 +112, Mo2 +93.5 meV. The model fades them out between 12 and 24 Å, and each sum is of the faded ones, though the chief couplings are given whole. Couplings that aren't listed change these sums markedly.", "Cooled in UppASD, the model ends in a spiral with a period of about 21 Å, 1.1 meV per spin below this order. That gain is 2.2% of the cooled state's energy. In that state the Mo1–Mo2 pairs at 3.67 Å that are parallel in this order have a mean cosine of +0.76, and the Mo2–Mo2 pairs at 6.58 Å that are parallel in this order have a mean cosine of +0.17.", "In a classical Monte Carlo (UppASD) the cooled state orders at 96 K, against 407 K in mean field. Since that state isn't the collinear order that was calculated, neither of its temperatures is given as a value. Couplings from small turns may not hold so far from the calculated order, so they suggest only that turning some spins would lower it.", "The response is on a k-mesh of 864 points, with a smearing of 0.1 eV.", "A metal's distant couplings converge slowly. In our test on 142 metals of up to 16 atoms, by the force theorem, a k-mesh 1.5 times as fine, with the couplings faded out by 36 Å, changed the mean-field temperature by a median 1%. It changed those stiffnesses and magnon speeds that we would give as values by a median 3%, and one in ten by over 14%, and it reversed the order's stability against small turns in 9 of the metals.", "The remaining notes are on the crystal's structure and ground state.", "A U works against bonds between atoms of Mo or W, and favours moments in their place. In this crystal, atoms of Mo or W have moments, and their polyhedra share edges or faces. Not all such neighbours really bond. But if these do, their moments, their couplings and the gap may be false, and a form with shorter bonds may be more stable. An oxide may also seem much more stable than it is: of 36 with such moments, the U lowered the energy above the hull in 28, and by over 100 meV per atom in 11.", "The crystal comes out as a metal with its U, which suits insulators: a U favours moments, and an order of charges or orbitals that would open a gap can be missed."]}, "run_times": {"this_property": ["Our DFT code, r²SCAN single point (12 atoms, 96 k-points, spin-polarised, light settings): 14 s on 4 vCPUs (AMD EPYC).", "Our DFT code, r²SCAN single point with exchange couplings (12 atoms, 864 k-points, spin-polarised): 9.3 min on 8 vCPUs (Intel Xeon).", "UppASD, classical Heisenberg Monte Carlo temperature scan with the model's ground state (4 spins and 3,100 couplings per cell, supercells of some thousands of spins): 8.7 min on 2 vCPUs (AMD EPYC).", "Together these used 92 vCPU-minutes."]}}